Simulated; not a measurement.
{"formula": "Y2Ni4ZnSn3", "space_group": "P-4m2", "property": "relaxed structure and formation energy", "method": {"name": "r²SCAN", "program": "dft", "known_error": "On alloys and other crystals with few anions or none in our tests, it missed measured formation enthalpies by 0.05 eV per atom and volumes by 1.5% on average. Its competing phases and elements may have used any of our builds. Put on one zero, their energies agreed within 0.13 meV per atom in nine of ten, but about one magnetic run in fifty ended in another state."}, "notes": ["A learned potential took the relaxation's first steps, and DFT finished it. No distortion of lower symmetry was looked for, except any that an order of spins or orbitals brings, so the crystal may be unstable against one.", "The values with spin–orbit coupling rest on a further run, with no atom moved. All the others leave it out.", "The hull is built from a list of measured and predicted phases of these elements, in the same method. Most of those were relaxed by a learned potential and then loosely by DFT, which in a few left the potential's cell as it was.", "In our tests the cohesive energies of 22 transition metals missed by 0.4 eV per atom on average, and a compound carries its elements' errors in proportion.", "The states at the Fermi level are averaged over about 0.1 eV.", "A label such as Ni1 counts that element's sites, in the structure's order.", "Our list of phases has no other structure of this formula, so none was compared.", "r²SCAN puts grey tin, the reference for Sn, about 0.1 eV per atom too far below white tin, the metal (against the real difference in Mehl et al., arXiv:2010.07168). So a metal's formation energy can be about 0.1 eV too high for each Sn atom, as our fit to measured intermetallics also finds, with a wide scatter. That changes its energy above the hull only where elemental Sn is a competing phase."], "structure": {"cell": {"a": 4.255, "c": 10.111}, "sites": [["Y", "2g", 0, 0.5, 0.2499], ["Ni", "1a", 0, 0, 0], ["Ni", "1b", 0.5, 0.5, 0], ["Ni", "2g", 0, 0.5, 0.6259], ["Zn", "1c", 0.5, 0.5, 0.5], ["Sn", "1d", 0, 0, 0.5], ["Sn", "2g", 0, 0.5, 0.868]], "relaxed_in": "r²SCAN", "before_relaxation": {"source": "a calculated one from the Alexandria database", "space_group": "P-4m2", "cell": {"a": 4.262, "c": 10.331}, "sites": [["Y", "2g", 0, 0.5, 0.2522], ["Ni", "1a", 0, 0, 0], ["Ni", "1b", 0.5, 0.5, 0], ["Ni", "2g", 0, 0.5, 0.6291], ["Zn", "1c", 0.5, 0.5, 0.5], ["Sn", "1d", 0, 0, 0.5], ["Sn", "2g", 0, 0.5, 0.8678]]}}, "values": {"formation_energy_eV_per_atom": -0.475, "energy_above_hull_meV_per_atom": 47, "cohesive_energy_eV_per_atom": 4.29, "band_gap_eV": 0.0, "states_at_fermi_level_per_eV_per_atom": 0.63, "unenhanced_sommerfeld_coefficient_mJ_per_K2_per_mol_of_atoms": 1.49, "density_g_per_cm3": 7.57, "volume_Å3_per_atom": 18.3, "magnetic_order": "none", "formation_energy_with_spin_orbit_eV_per_atom": -0.475, "band_gap_with_spin_orbit_eV": 0.0, "states_at_fermi_level_with_spin_orbit_per_eV_per_atom": 0.64, "dimensions_of_bonding": 3, "is_polar": false, "nearest_neighbours_Å": {"Ni–Sn": 2.45, "Ni–Zn": 2.48, "Y–Sn": 3.24}, "neighbours": {"Y": "6 Sn (4 at 3.24 and 2 at 3.30 Å), 8 Ni (4 at 3.26 and 4 at 3.30 Å) and 2 Zn at 3.30 Å [1 more Sn at 3.86 Å]", "Ni1 and Ni2": "4 Sn at 2.51 Å, 4 Ni at 3.01 Å and 4 Y at 3.30 Å", "Ni3": "3 Sn (1 at 2.45 and 2 at 2.48 Å), 2 Zn at 2.48 Å and 4 Y at 3.26 Å", "Zn": "4 Ni at 2.48 Å, 4 Sn at 3.01 Å and 4 Y at 3.30 Å [distorted cuboctahedron]", "Sn1": "4 Ni at 2.48 Å, 4 Zn at 3.01 Å and 4 Y at 3.30 Å [distorted cuboctahedron]", "Sn2": "5 Ni (1 at 2.45 and 4 at 2.51 Å) and 4 Y at 3.24 Å [1 more Y at 3.86 Å]"}, "lowest_mixture_of_other_formulas": [{"formula": "YNiSn", "space_group": "Pnma", "share_of_atoms": 0.55, "formation_energy_eV_per_atom": -0.708, "structure_is_from": "the Materials Project"}, {"formula": "NiZn", "space_group": "P4/mmm", "share_of_atoms": 0.2, "formation_energy_eV_per_atom": -0.254, "structure_is_from": "the Materials Project"}, {"formula": "Ni6Sn5", "space_group": "C2/c", "share_of_atoms": 0.183, "formation_energy_eV_per_atom": -0.226, "structure_is_from": "our own calculations"}, {"formula": "YNiSn2", "space_group": "Pnma", "share_of_atoms": 0.067, "formation_energy_eV_per_atom": -0.6, "structure_is_from": "the Materials Project"}], "energy_above_that_mixture_meV_per_atom": 47}, "notes_on_the_results": {"notes": ["The formation energy is relative to hcp Y (ferromagnetic in r²SCAN, unlike the real metal; the moments lower that metal by about 40 meV per Y atom), ferromagnetic fcc Ni, hcp Zn and grey Sn.", "No lower state came from starting with parallel or opposed spins."]}, "run_times": {"relaxation_and_ground_state": ["The learned potential PET-OMat, first guess at the structure, which DFT may not use (10 atoms): 9 s on 4 vCPUs (AMD EPYC).", "r²SCAN single point, 9 runs (10 atoms): from 11 s (196 k-points, light settings) to 26 s (486 k-points) on 4 vCPUs (AMD EPYC), summing to 2.9 min.", "r²SCAN single point, 3 runs (20 atoms, spin-polarised, light settings): from 25 s (96 k-points) to 48 s (128 k-points) on 16 vCPUs (AMD EPYC), summing to 1.7 min.", "r²SCAN relaxation (10 atoms, 196 k-points, 7 steps): 29 s on 4 vCPUs (AMD EPYC).", "r²SCAN relaxation (10 atoms, 486 k-points, 5 steps): 20 s on 16 vCPUs (AMD EPYC).", "r²SCAN single point with band energies (10 atoms, 256 k-points, bands at 126 k-points): 15 s on 16 vCPUs (AMD EPYC).", "r²SCAN single point with density of states (10 atoms, 147 k-points, 1,176-point k-mesh for the density of states): 27 s on 4 vCPUs (AMD EPYC).", "r²SCAN+SOC single point with density of states (10 atoms, 147 k-points, 1,176-point k-mesh for the density of states): 37 s on 16 vCPUs (AMD EPYC).", "Together these used 62 vCPU-minutes."]}}